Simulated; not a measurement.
{"formula": "Cs4RbCuO2Se", "space_group": "P4/mmm", "property": "relaxed structure and formation energy", "method": {"name": "r²SCAN+rVV10", "program": "dft"}, "notes": ["A learned potential took the relaxation's first steps, and DFT finished it. No distortion of lower symmetry was looked for, except any that an order of spins or orbitals brings, so the crystal may be unstable against one.", "The hull is built from a list of measured and predicted phases of these elements, in the same method. Most of those were relaxed by a learned potential and then loosely by DFT, which in a few left the potential's cell as it was.", "In our tests the cohesive energies of 22 transition metals missed by 0.4 eV per atom on average, and a compound carries its elements' errors in proportion.", "Our list of phases has no other structure of this formula, so none was compared.", "r²SCAN binds monovalent Cu in oxides too weakly against divalent Cu and the metal, by about 0.1 eV for each Cu atom in our test against measurement. So it makes Cu₂O unstable against CuO and Cu, though the real one is stable.", "r²SCAN+rVV10 puts Cu's and Ag's filled d levels too high, so such a compound's gap is typically 0.6 to 1.1 eV too narrow, and can close."], "values": {"formation_energy_eV_per_atom": -1.221, "energy_above_hull_meV_per_atom": 20, "cohesive_energy_eV_per_atom": 3.05, "band_gap_eV": 0.91, "gap_is_direct": false, "least_direct_gap_eV": 0.93, "density_g_per_cm3": 4.27, "volume_Å3_per_atom": 34.2, "magnetic_order": "none", "dimensions_of_bonding": 3, "is_polar": false, "nearest_neighbours_Å": {"Cu–O": 1.78, "Rb–O": 2.74, "Cs–O": 2.94, "Cs–Se": 3.76}, "neighbours": {"Cs": "2 O at 2.94 Å (165° apart), 2 Cu at 3.63 Å, 2 Rb at 3.76 Å and 2 Se at 3.76 Å", "Rb": "2 O at 2.74 Å (180° apart), 8 Cs at 3.76 Å and 4 Se at 4.13 Å [RbO₂Se₄ octahedron, uneven bonds]", "Cu": "2 O at 1.78 Å (180° apart)", "O": "1 Cu at 1.78 Å, 1 Rb at 2.74 Å and 4 Cs at 2.94 Å [OCuRbCs₄ octahedron, angles 83 to 97°]", "Se": "8 Cs at 3.76 Å and 4 Rb at 4.13 Å"}, "lowest_mixture_of_other_formulas": [{"formula": "Cs3CuO2", "space_group": "P2_1/c", "share_of_atoms": 0.667, "formation_energy_eV_per_atom": -1.205, "structure_is_by_analogy": true}, {"formula": "CsRbSe", "space_group": "Pnma", "share_of_atoms": 0.333, "formation_energy_eV_per_atom": -1.313, "structure_is_from": "Alexandria"}], "energy_above_that_mixture_meV_per_atom": 20}, "structure": {"cell": {"a": 5.835, "c": 9.039}, "sites": [["Cs", "4i", 0, 0.5, 0.2616], ["Rb", "1a", 0, 0, 0], ["Cu", "1b", 0, 0, 0.5], ["O", "2g", 0, 0, 0.3028], ["Se", "1c", 0.5, 0.5, 0]], "relaxed_in": "r²SCAN+rVV10", "before_relaxation": {"source": "a calculated one from the Open Quantum Materials Database", "space_group": "P4/mmm", "cell": {"a": 5.896, "c": 9.189}, "sites": [["Cs", "4i", 0, 0.5, 0.2622], ["Rb", "1a", 0, 0, 0], ["Cu", "1b", 0, 0, 0.5], ["O", "2g", 0, 0, 0.3039], ["Se", "1c", 0.5, 0.5, 0]]}}, "notes_on_the_results": {"notes": ["The formation energy is relative to bcc Cs, bcc Rb, fcc Cu, O₂ molecules and trigonal Se.", "No moments survive from a start with parallel spins.", "The band gap is indirect, from Z to Γ. The least direct gap lies at Γ."], "on_the_method": {"known_error": "On compounds with a large volume per atom in our tests, it missed measured formation enthalpies by 0.06 eV per atom and volumes by 1.7% on average. Its competing phases and elements may have used any of our builds. Put on one zero, their energies agreed within 0.13 meV per atom in nine of ten, but about one magnetic run in fifty ended in another state."}}, "run_times": {"relaxation_and_ground_state": ["The learned potential PET-MAD, first guess at the structure, which DFT may not use (9 atoms): 17 s on 4 vCPUs (AMD EPYC).", "r²SCAN+rVV10 single point, 2 runs (9 atoms): 16 s (36 k-points, spin-polarised) and 19 s (128 k-points) on 4 vCPUs (Intel Xeon).", "r²SCAN+rVV10 relaxation (9 atoms, 64 k-points, 5 steps): 19 s on 4 vCPUs (Intel Xeon).", "r²SCAN+rVV10 single point with band energies (9 atoms, 72 k-points, bands at 63 k-points): 10 s on 16 vCPUs (Intel Xeon).", "r²SCAN+rVV10 single point with band energies (9 atoms, 72 k-points, bands at 12 k-points): 15 s on 4 vCPUs (Intel Xeon).", "Together these used 8.4 vCPU-minutes."]}}